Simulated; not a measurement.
{"formula": "Li3Zn2SbO6", "space_group": "C2/m", "property": "point defect", "of": {"defect": "interstitial H"}, "method": {"name": "HSE06 supercell at one k-point, with the atoms held where r²SCAN left them after a search in PBEsol, and corrected for its size", "program": "VASP 6.6.1, with our DFT code for the band gap and the permittivities, and pydefect 0.10.1 for the correction"}, "notes": ["Charges from +1 to −1 were calculated, in a supercell of 96 atoms whose images lie 10.4 Å apart. There, at one mean-value k-point, away from Γ, VASP relaxed twelve defect structures with PBEsol, and then, with r²SCAN, the best at each charge that the defect held. A relaxation stops, often at its first step in the second functional, once it is predicted to gain under 4 meV more in the first or 8 meV in the second, and that gain is counted. One that runs out of steps may have up to 50 meV left. The size correction (after Kumagai and Oba) uses a static permittivity of 14 to 25 by axis.", "VASP then ran HSE06 on four of the defect's structures and on the perfect cell, with the atoms held. Those are the states that were stable in r²SCAN or might become so, and the hybrid hasn't tested any other charge. The valence-band top is the perfect cell's highest level, moved by r²SCAN's step from its k-point to the true top, and the gap of 4.5 eV is HSE06's by our DFT code. These values leave out spin–orbit coupling, which hardly changes the ground state's gap.", "Only its likeliest places were calculated, so a lower one may have been missed. Only the nearest neighbours are listed, so longer bonds may be left out.", "The remaining notes are on the crystal's structure and ground state.", "The gap in r²SCAN is typically 20 to 30% too narrow, by our tests."], "caution": "Some of these results are doubtful; see the notes after them.", "values": {"host_band_gap_eV": 4.55, "stable_charges": null, "transition_levels": [{"charges": "+1/-1", "above_valence_band_eV": null, "below_conduction_band_eV": null}]}, "structure": {"cell": {"a": 5.246, "b": 9.035, "c": 5.181, "beta": 110.21}, "sites": [["Li", "2a", 0, 0, 0], ["Li", "4g", 0, 0.329, 0], ["Zn", "4h", 0, 0.1664, 0.5], ["Sb", "2d", 0, 0.5, 0.5], ["O", "4i", 0.263, 0, 0.7284], ["O", "8j", 0.235, 0.3425, 0.7356]], "relaxed_in": "r²SCAN", "starting_structure": "a calculated one from the Materials Project"}, "ground_state": {"method": "r²SCAN", "program": "our DFT code", "energy_above_hull_meV_per_atom": 13, "magnetic_order": "none"}, "notes_on_the_results": {"notes": ["As the Fermi level rises through the gap, the defect's charge seems to go from +1 to −1. (+1/−1) isn't settled: at a charge of 0, the study in r²SCAN, with self-interaction taken out, traps its electron, and the hybrid binds it less than that study does, and by under 0.6 eV if at all, on a structure from that study. Whatever that state's energy, the charges +1 and −1 cross 4.05 eV above the valence-band top and 0.50 eV below the conduction-band bottom, so the donor level is at least that deep. The charge of −1 may not be stable at all, since the state at a charge of 0 may lie lower.", "Counting from the valence-band top, the study from r²SCAN's energies, in the same gap, has (+1/0) at 3.82 eV; (0/−1) unsettled at 4.28 eV. That study's energy at a charge of 0 isn't plain r²SCAN's, whose self-interaction tends to spread a carrier. The trapped electron's energy is taken from its orbital, as calculated in the same structure without that carrier. Not all of that study's levels are settled.", "At a charge of +1, it has 1 O at 1.01 Å. At a charge of −1, it has 1 O at 0.96 Å, and one O atom has moved 0.8 Å off its site.", "With self-interaction taken out, the study in r²SCAN traps an electron 0.72 eV from the conduction-band bottom, at a charge of 0. Methods can differ by half an eV or more on such a carrier, even on one structure.", "In r²SCAN the lowest state at a charge of −1 came from the proton's own structure, and lies 0.88 eV below the best from the other starting structures. From +1 to that state the H stays bonded to O, and one Sb–O bond lengthens from 2.07 to 2.74 Å.", "These further numbers aren't settled. A state at a charge of 0 isn't counted, since a carrier is bound less than in r²SCAN with its self-interaction taken out. If it is counted, then by HSE06's own states, at +1, 0 and −1, (+1/0) lies 0.01 eV inside the conduction band.", "HSE06 often makes so wide a gap too narrow, by a few tenths of an eV or, in the widest, by over 2 eV, so levels may lie further from one edge or both than is given, and one just inside the true gap may be missed."], "on_the_method": {"known_error": "This sort of defect wasn't checked systematically, but donors' levels deeper than 0.1 eV were 0.3 eV from measured ones on average, and anion vacancies' 0.5 eV."}}, "run_times": {"this_property": ["Our DFT code, r²SCAN single point (12 atoms, 100 k-points): 9 s on 4 vCPUs (AMD EPYC).", "Our DFT code, HSE06 single point with band energies (12 atoms, 40 k-points, bands at 2 k-points): 23 s on 16 vCPUs (AMD EPYC).", "Our DFT code, r²SCAN single point with band energies (12 atoms, 180 k-points, bands at 4 k-points): 12 s on 4 vCPUs (AMD EPYC).", "Our DFT code, r²SCAN DFPT Γ-point phonons, permittivity and Born charges with their ground state (12 atoms, 100 k-points, further k-points of its own for the field's response): 21 s on 16 vCPUs (AMD EPYC).", "pydefect, finite-size charge corrections, 21 runs: 2 to 4 s each on 4 vCPUs, summing to 52 s.", "Its runs, timed or not, include those on the perfect crystal, and the semilocal search for the defect's structures."]}}